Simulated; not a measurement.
{"series": "abstraction by a radical, as the crystal changes (reaction: NH₂(g) + H* → NH₃(g); face: (000-1); cover of the other sites: H)", "what_changes": "the crystal", "about": "These values are gathered from the members' own records, and the series may have further members that aren't given here. A pair of members is compared in the methods that have both. The methods disagree on it if two put it in opposite orders, each by more than any stated margin, and it's otherwise too close to tell if one is within that margin. Signs are counted likewise. A percentage is null where the mean size is within the margin. Agreement between methods doesn't show that they're right.", "quantities": [{"quantity": "the barrier from the lowest earlier minimum on the surface to the saddle, in eV", "methods_and_checks": ["Plane-wave PAW DFT on slabs in the DFT code, with no zero-point terms. A learned potential proposed the structures, r²SCAN+rVV10 converged them, and any other method is a single point on those. This sort of step missed our check against measurements. Against 3 measured activation energies for an H atom to take hydrogen from silicon or diamond, with zero-point terms added and the lowest of our mechanisms for each, r²SCAN+rVV10 was off by 0.15 eV on average (131% of their mean size), and too low in each. Most of that error is diamond's, as silicon has almost no barrier. RPBE has no dispersion term, so can put a state that dispersion binds, as it does a large adsorbed molecule, far too high. The methods' agreement is therefore also counted without it."], "members": [{"member": "GaN, at a surface N atom, with one top atom in four uncovered", "r²SCAN+rVV10": 0.37, "HSE06-D3(BJ)": 0.52, "rev-vdW-DF2": 0.19, "RPBE": 0.3}, {"member": "InN, at a surface N atom, with one top atom in four uncovered", "note": "Its own record lists a doubt. It counts from the gas bound at another site.", "r²SCAN+rVV10": 0.59, "HSE06-D3(BJ)": 0.61, "rev-vdW-DF2": 0.48, "RPBE": 0.36}], "agreement": {"margin": 0.03, "all methods but RPBE": {"on_each_member's_sign": {"agree": 2, "disagree": 0}, "on_each_pair's_order": {"agree": 1, "disagree": 0}}, "all methods": {"on_each_member's_sign": {"agree": 2, "disagree": 0}, "on_each_pair's_order": {"agree": 1, "disagree": 0}}, "HSE06-D3(BJ) against r²SCAN+rVV10": {"on_each_member's_sign": {"agree": 2, "disagree": 0}, "on_each_pair's_order": {"agree": 1, "disagree": 0}, "mean_difference": 0.085, "mean_absolute_difference_as_percent_of_the_mean_size": 17.7, "mean_absolute_difference_in_changes_between_members_as_percent_of_their_mean_size": 59.1}, "rev-vdW-DF2 against r²SCAN+rVV10": {"on_each_member's_sign": {"agree": 2, "disagree": 0}, "on_each_pair's_order": {"agree": 1, "disagree": 0}, "mean_difference": -0.145, "mean_absolute_difference_as_percent_of_the_mean_size": 30.2, "mean_absolute_difference_in_changes_between_members_as_percent_of_their_mean_size": 31.8}, "RPBE against r²SCAN+rVV10": {"on_each_member's_sign": {"agree": 2, "disagree": 0}, "on_each_pair's_order": {"agree": 1, "disagree": 0}, "mean_difference": -0.15, "mean_absolute_difference_as_percent_of_the_mean_size": 31.2, "mean_absolute_difference_in_changes_between_members_as_percent_of_their_mean_size": 72.7}}}, {"quantity": "the largest rise on the whole way from the reactants to the products, any desorption included, in eV", "methods_and_checks": ["Plane-wave PAW DFT on slabs in the DFT code, with no zero-point terms. A learned potential proposed the structures, r²SCAN+rVV10 converged them, and any other method is a single point on those. This sort of step missed our check against measurements. Against 3 measured activation energies for an H atom to take hydrogen from silicon or diamond, with zero-point terms added and the lowest of our mechanisms for each, r²SCAN+rVV10 was off by 0.15 eV on average (131% of their mean size), and too low in each. Most of that error is diamond's, as silicon has almost no barrier. RPBE has no dispersion term, so can put a state that dispersion binds, as it does a large adsorbed molecule, far too high. The methods' agreement is therefore also counted without it."], "members": [{"member": "GaN, at a surface N atom, with one top atom in four uncovered", "r²SCAN+rVV10": 0.46, "HSE06-D3(BJ)": 0.52, "rev-vdW-DF2": 0.44, "RPBE": 0.3}, {"member": "InN, at a surface N atom, with one top atom in four uncovered", "note": "Its own record lists a doubt. It counts from the gas bound at another site.", "r²SCAN+rVV10": 0.59, "HSE06-D3(BJ)": 0.61, "rev-vdW-DF2": 0.48, "RPBE": 0.36}], "agreement": {"margin": 0.03, "all methods but RPBE": {"on_each_member's_sign": {"agree": 2, "disagree": 0}, "on_each_pair's_order": {"agree": 1, "disagree": 0}}, "all methods": {"on_each_member's_sign": {"agree": 2, "disagree": 0}, "on_each_pair's_order": {"agree": 1, "disagree": 0}}, "HSE06-D3(BJ) against r²SCAN+rVV10": {"on_each_member's_sign": {"agree": 2, "disagree": 0}, "on_each_pair's_order": {"agree": 1, "disagree": 0}, "mean_difference": 0.04, "mean_absolute_difference_as_percent_of_the_mean_size": 7.6, "mean_absolute_difference_in_changes_between_members_as_percent_of_their_mean_size": 30.8}, "rev-vdW-DF2 against r²SCAN+rVV10": {"on_each_member's_sign": {"agree": 2, "disagree": 0}, "on_each_pair's_order": {"agree": 1, "disagree": 0}, "mean_difference": -0.065, "mean_absolute_difference_as_percent_of_the_mean_size": 12.4, "mean_absolute_difference_in_changes_between_members_as_percent_of_their_mean_size": 69.2}, "RPBE against r²SCAN+rVV10": {"on_each_member's_sign": {"agree": 2, "disagree": 0}, "on_each_pair's_order": {"agree": 1, "disagree": 0}, "mean_difference": -0.195, "mean_absolute_difference_as_percent_of_the_mean_size": 37.1, "mean_absolute_difference_in_changes_between_members_as_percent_of_their_mean_size": 53.8}}}, {"quantity": "the saddle's energy from the gas, in eV", "methods_and_checks": ["Plane-wave PAW DFT on slabs in the DFT code, with no zero-point terms. A learned potential proposed the structures, r²SCAN+rVV10 converged them, and any other method is a single point on those. This sort of step missed our check against measurements. Against 3 measured activation energies for an H atom to take hydrogen from silicon or diamond, with zero-point terms added and the lowest of our mechanisms for each, r²SCAN+rVV10 was off by 0.15 eV on average (131% of their mean size), and too low in each. Most of that error is diamond's, as silicon has almost no barrier. RPBE has no dispersion term, so can put a state that dispersion binds, as it does a large adsorbed molecule, far too high. The methods' agreement is therefore also counted without it."], "members": [{"member": "GaN, at a surface N atom, with one top atom in four uncovered", "r²SCAN+rVV10": -0.09, "HSE06-D3(BJ)": 0.04, "rev-vdW-DF2": -0.25, "RPBE": 0.13}, {"member": "InN, at a surface N atom, with one top atom in four uncovered", "note": "Its own record lists a doubt.", "r²SCAN+rVV10": -0.09, "HSE06-D3(BJ)": 0.03, "rev-vdW-DF2": -0.25, "RPBE": 0.12}], "agreement": {"margin": 0.03, "all methods but RPBE": {"on_each_member's_sign": {"agree": 0, "disagree": 1, "too_close_to_tell": 1}, "on_each_pair's_order": {"agree": 0, "disagree": 0, "too_close_to_tell": 1}}, "all methods": {"on_each_member's_sign": {"agree": 0, "disagree": 2}, "on_each_pair's_order": {"agree": 0, "disagree": 0, "too_close_to_tell": 1}}, "HSE06-D3(BJ) against r²SCAN+rVV10": {"on_each_member's_sign": {"agree": 0, "disagree": 1, "too_close_to_tell": 1}, "on_each_pair's_order": {"agree": 0, "disagree": 0, "too_close_to_tell": 1}, "mean_difference": 0.125, "mean_absolute_difference_as_percent_of_the_mean_size": 138.9, "mean_absolute_difference_in_changes_between_members_as_percent_of_their_mean_size": null}, "rev-vdW-DF2 against r²SCAN+rVV10": {"on_each_member's_sign": {"agree": 2, "disagree": 0}, "on_each_pair's_order": {"agree": 0, "disagree": 0, "too_close_to_tell": 1}, "mean_difference": -0.16, "mean_absolute_difference_as_percent_of_the_mean_size": 177.8, "mean_absolute_difference_in_changes_between_members_as_percent_of_their_mean_size": null}, "RPBE against r²SCAN+rVV10": {"on_each_member's_sign": {"agree": 0, "disagree": 2}, "on_each_pair's_order": {"agree": 0, "disagree": 0, "too_close_to_tell": 1}, "mean_difference": 0.215, "mean_absolute_difference_as_percent_of_the_mean_size": 238.9, "mean_absolute_difference_in_changes_between_members_as_percent_of_their_mean_size": null}}}, {"quantity": "the adsorption energy, in eV", "methods_and_checks": ["Plane-wave PAW DFT on slabs in the DFT code, with no zero-point terms. A learned potential proposed the structures, r²SCAN+rVV10 converged them, and any other method is a single point on those. This sort of step missed our check against measurements. Against 3 measured activation energies for an H atom to take hydrogen from silicon or diamond, with zero-point terms added and the lowest of our mechanisms for each, r²SCAN+rVV10 was off by 0.15 eV on average (131% of their mean size), and too low in each. Most of that error is diamond's, as silicon has almost no barrier. RPBE has no dispersion term, so can put a state that dispersion binds, as it does a large adsorbed molecule, far too high. The methods' agreement is therefore also counted without it."], "members": [{"member": "GaN, at a surface N atom, with one top atom in four uncovered", "r²SCAN+rVV10": -0.46, "HSE06-D3(BJ)": -0.48, "rev-vdW-DF2": -0.44, "RPBE": -0.17}, {"member": "InN, at a surface N atom, with one top atom in four uncovered", "note": "Its own record lists a doubt.", "r²SCAN+rVV10": -0.68, "HSE06-D3(BJ)": -0.59, "rev-vdW-DF2": -0.73, "RPBE": -0.24}], "agreement": {"margin": 0.03, "all methods but RPBE": {"on_each_member's_sign": {"agree": 2, "disagree": 0}, "on_each_pair's_order": {"agree": 1, "disagree": 0}}, "all methods": {"on_each_member's_sign": {"agree": 2, "disagree": 0}, "on_each_pair's_order": {"agree": 1, "disagree": 0}}, "HSE06-D3(BJ) against r²SCAN+rVV10": {"on_each_member's_sign": {"agree": 2, "disagree": 0}, "on_each_pair's_order": {"agree": 1, "disagree": 0}, "mean_difference": 0.035, "mean_absolute_difference_as_percent_of_the_mean_size": 9.6, "mean_absolute_difference_in_changes_between_members_as_percent_of_their_mean_size": 50.0}, "rev-vdW-DF2 against r²SCAN+rVV10": {"on_each_member's_sign": {"agree": 2, "disagree": 0}, "on_each_pair's_order": {"agree": 1, "disagree": 0}, "mean_difference": -0.015, "mean_absolute_difference_as_percent_of_the_mean_size": 6.1, "mean_absolute_difference_in_changes_between_members_as_percent_of_their_mean_size": 31.8}, "RPBE against r²SCAN+rVV10": {"on_each_member's_sign": {"agree": 2, "disagree": 0}, "on_each_pair's_order": {"agree": 1, "disagree": 0}, "mean_difference": 0.365, "mean_absolute_difference_as_percent_of_the_mean_size": 64.0, "mean_absolute_difference_in_changes_between_members_as_percent_of_their_mean_size": 68.2}}}, {"quantity": "the reaction energy, in eV", "methods_and_checks": ["Plane-wave PAW DFT on slabs in the DFT code, with no zero-point terms. A learned potential proposed the structures, r²SCAN+rVV10 converged them, and any other method is a single point on those. This sort of step missed our check against measurements. Against 3 measured activation energies for an H atom to take hydrogen from silicon or diamond, with zero-point terms added and the lowest of our mechanisms for each, r²SCAN+rVV10 was off by 0.15 eV on average (131% of their mean size), and too low in each. Most of that error is diamond's, as silicon has almost no barrier. RPBE has no dispersion term, so can put a state that dispersion binds, as it does a large adsorbed molecule, far too high. The methods' agreement is therefore also counted without it."], "members": [{"member": "GaN, at a surface N atom, with one top atom in four uncovered", "r²SCAN+rVV10": -0.09, "HSE06-D3(BJ)": -0.02, "rev-vdW-DF2": -0.22, "RPBE": -0.21}, {"member": "InN, at a surface N atom, with one top atom in four uncovered", "note": "Its own record lists a doubt.", "r²SCAN+rVV10": -0.11, "HSE06-D3(BJ)": -0.07, "rev-vdW-DF2": -0.24, "RPBE": -0.23}], "agreement": {"margin": 0.03, "all methods but RPBE": {"on_each_member's_sign": {"agree": 1, "disagree": 0, "too_close_to_tell": 1}, "on_each_pair's_order": {"agree": 0, "disagree": 0, "too_close_to_tell": 1}}, "all methods": {"on_each_member's_sign": {"agree": 1, "disagree": 0, "too_close_to_tell": 1}, "on_each_pair's_order": {"agree": 0, "disagree": 0, "too_close_to_tell": 1}}, "HSE06-D3(BJ) against r²SCAN+rVV10": {"on_each_member's_sign": {"agree": 1, "disagree": 0, "too_close_to_tell": 1}, "on_each_pair's_order": {"agree": 0, "disagree": 0, "too_close_to_tell": 1}, "mean_difference": 0.055, "mean_absolute_difference_as_percent_of_the_mean_size": 55.0, "mean_absolute_difference_in_changes_between_members_as_percent_of_their_mean_size": null}, "rev-vdW-DF2 against r²SCAN+rVV10": {"on_each_member's_sign": {"agree": 2, "disagree": 0}, "on_each_pair's_order": {"agree": 0, "disagree": 0, "too_close_to_tell": 1}, "mean_difference": -0.13, "mean_absolute_difference_as_percent_of_the_mean_size": 130.0, "mean_absolute_difference_in_changes_between_members_as_percent_of_their_mean_size": null}, "RPBE against r²SCAN+rVV10": {"on_each_member's_sign": {"agree": 2, "disagree": 0}, "on_each_pair's_order": {"agree": 0, "disagree": 0, "too_close_to_tell": 1}, "mean_difference": -0.12, "mean_absolute_difference_as_percent_of_the_mean_size": 120.0, "mean_absolute_difference_in_changes_between_members_as_percent_of_their_mean_size": null}}}]}